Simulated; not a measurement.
{"series": "Core levels of the products of the adsorption of the compounds SiX4 on bare β-Si₃N₄(0001)", "what_changes": "the ligands", "about": "These values are gathered from the members' own records, and the series may have further members that aren't given here. A pair of members is compared in the methods that have both. The methods disagree on it if two put it in opposite orders, each by more than any stated margin, and it's otherwise too close to tell if one is within that margin. Signs are counted likewise. A percentage is null where the mean size is within the margin. Agreement between methods doesn't show that they're right.", "quantities": [{"quantity": "Si 2p3/2 binding energy from the clean face's vacuum level, in eV", "methods_and_checks": ["Plane-wave PAW DFT in VASP 6.6.1, as the difference of total energies with and without a core hole, corrected on a surface for the hole's periodic images. Each functional takes the same structure, which r²SCAN+rVV10 in our DFT code relaxed, mostly from a learned potential's proposal. Each element's binding energies are tied to one measured line, so the functionals' agreement on their size shows little, and it's their changes between members that test them. The runs have a frozen core, and on our test molecules r²SCAN's 2p shifts of Al, Si, P and S were on average 6 to 7% larger than all-electron PySCF's, by up to 0.6 eV, and some metals' were off by as large a share or more. A small shift whose initial- and final-state parts nearly cancel can be off by a larger one. A member with unlike atoms of an element gives the sort that its note names. Unless the quantity names an element, that atom can be of another element from one member to the next, as the one that binds comes first. Outside metals each face has its own zero, its vacuum level, so a change of binding energy between faces includes that of their potentials, and spectra wouldn't show it as it stands. Members can differ in their site and coverage, and their own records have the known errors."], "members": [{"member": "SiH4", "note": "2p3/2 of Si in SiH3, bonded to 3 H, and to N of the surface; its sort is unchecked against measurements", "r²SCAN": 107.49, "HSE06": 107.61, "PBEsol": 107.36}, {"member": "SiF4", "note": "2p3/2 of Si in F3Si, bonded to 3 F, and to N of the surface; its sort is unchecked against measurements", "r²SCAN": 110.38, "HSE06": 110.45, "PBEsol": 110.08}, {"member": "SiCl4", "note": "2p3/2 of Si in Cl3Si, bonded to 3 Cl, and to N of the surface; its sort is unchecked against measurements", "r²SCAN": 109.27, "HSE06": 109.37, "PBEsol": 109.04}, {"member": "SiMe4", "note": "2p3/2 of Si in C4H9Si, bonded to 4 C; its sort is unchecked against measurements", "r²SCAN": 106.18, "HSE06": 106.19, "PBEsol": 106.23}], "agreement": {"margin": 0.1, "all methods": {"on_each_member's_sign": {"agree": 4, "disagree": 0}, "on_each_pair's_order": {"agree": 6, "disagree": 0}}, "HSE06 against r²SCAN": {"on_each_member's_sign": {"agree": 4, "disagree": 0}, "on_each_pair's_order": {"agree": 6, "disagree": 0}, "mean_difference": 0.075, "mean_absolute_difference_as_percent_of_the_mean_size": 0.1, "mean_absolute_difference_in_changes_between_members_as_percent_of_their_mean_size": 2.5}, "PBEsol against r²SCAN": {"on_each_member's_sign": {"agree": 4, "disagree": 0}, "on_each_pair's_order": {"agree": 6, "disagree": 0}, "mean_difference": -0.152, "mean_absolute_difference_as_percent_of_the_mean_size": 0.2, "mean_absolute_difference_in_changes_between_members_as_percent_of_their_mean_size": 8.0}}}, {"quantity": "shift of the named atom's line from the free molecule's, in eV", "methods_and_checks": ["Plane-wave PAW DFT in VASP 6.6.1, as the difference of total energies with and without a core hole, corrected on a surface for the hole's periodic images. Each functional takes the same structure, which r²SCAN+rVV10 in our DFT code relaxed, mostly from a learned potential's proposal. Each element's binding energies are tied to one measured line, so the functionals' agreement on their size shows little, and it's their changes between members that test them. The runs have a frozen core, and on our test molecules r²SCAN's 2p shifts of Al, Si, P and S were on average 6 to 7% larger than all-electron PySCF's, by up to 0.6 eV, and some metals' were off by as large a share or more. A small shift whose initial- and final-state parts nearly cancel can be off by a larger one. A member with unlike atoms of an element gives the sort that its note names. Unless the quantity names an element, that atom can be of another element from one member to the next, as the one that binds comes first. Outside metals each face has its own zero, its vacuum level, so a change of binding energy between faces includes that of their potentials, and spectra wouldn't show it as it stands. Members can differ in their site and coverage, and their own records have the known errors."], "members": [{"member": "SiH4", "note": "2p3/2 of Si in SiH3, bonded to 3 H, and to N of the surface; counted from free SiH4's Si bonded to 4 H; its sort is unchecked against measurements", "r²SCAN": 0.39, "HSE06": 0.51, "PBEsol": 0.26}, {"member": "SiF4", "note": "2p3/2 of Si in F3Si, bonded to 3 F, and to N of the surface; counted from free SiF4's Si bonded to 4 F; its sort is unchecked against measurements", "r²SCAN": -1.5, "HSE06": -1.52, "PBEsol": -1.51}, {"member": "SiCl4", "note": "2p3/2 of Si in Cl3Si, bonded to 3 Cl, and to N of the surface; counted from free SiCl4's Si bonded to 4 Cl; its sort is unchecked against measurements", "r²SCAN": -0.93, "HSE06": -0.91, "PBEsol": -0.95}, {"member": "SiMe4", "note": "2p3/2 of Si in C4H9Si, bonded to 4 C; counted from free SiMe4's Si bonded to 4 C; its sort is unchecked against measurements", "r²SCAN": 0.48, "HSE06": 0.47, "PBEsol": 0.49}], "agreement": {"margin": 0.1, "all methods": {"on_each_member's_sign": {"agree": 4, "disagree": 0}, "on_each_pair's_order": {"agree": 5, "disagree": 0, "too_close_to_tell": 1}}, "HSE06 against r²SCAN": {"on_each_member's_sign": {"agree": 4, "disagree": 0}, "on_each_pair's_order": {"agree": 5, "disagree": 0, "too_close_to_tell": 1}, "mean_difference": 0.0275, "mean_absolute_difference_as_percent_of_the_mean_size": 5.2, "mean_absolute_difference_in_changes_between_members_as_percent_of_their_mean_size": 6.2}, "PBEsol against r²SCAN": {"on_each_member's_sign": {"agree": 4, "disagree": 0}, "on_each_pair's_order": {"agree": 5, "disagree": 0, "too_close_to_tell": 1}, "mean_difference": -0.0375, "mean_absolute_difference_as_percent_of_the_mean_size": 5.2, "mean_absolute_difference_in_changes_between_members_as_percent_of_their_mean_size": 5.9}}}, {"quantity": "shift from the substrate's own line, of a surface atom that the species has changed, in eV", "methods_and_checks": ["Plane-wave PAW DFT in VASP 6.6.1, as the difference of total energies with and without a core hole, corrected on a surface for the hole's periodic images. Each functional takes the same structure, which r²SCAN+rVV10 in our DFT code relaxed, mostly from a learned potential's proposal. Each element's binding energies are tied to one measured line, so the functionals' agreement on their size shows little, and it's their changes between members that test them. The runs have a frozen core, and on our test molecules r²SCAN's 2p shifts of Al, Si, P and S were on average 6 to 7% larger than all-electron PySCF's, by up to 0.6 eV, and some metals' were off by as large a share or more. A small shift whose initial- and final-state parts nearly cancel can be off by a larger one. A member with unlike atoms of an element gives the sort that its note names. Unless the quantity names an element, that atom can be of another element from one member to the next, as the one that binds comes first. Outside metals each face has its own zero, its vacuum level, so a change of binding energy between faces includes that of their potentials, and spectra wouldn't show it as it stands. Members can differ in their site and coverage, and their own records have the known errors."], "members": [{"member": "SiH4", "note": "1s of surface N bonded to 2 Si, and to Si of the species; its sort is unchecked against measurements", "r²SCAN": 0.97, "HSE06": 0.96, "PBEsol": 0.92}, {"member": "SiF4", "note": "2p3/2 of surface Si bonded to 3 N, and to F of the species; its sort is unchecked against measurements", "r²SCAN": 0.86, "HSE06": 0.91, "PBEsol": 0.81}, {"member": "SiCl4", "note": "2p3/2 of surface Si bonded to 3 N, and to Cl of the species; the mean of 1 at 0.51 and 1 at 1.20 in r²SCAN; its sort is unchecked against measurements", "r²SCAN": 0.85, "HSE06": 0.91, "PBEsol": 0.8}, {"member": "SiMe4", "note": "2p3/2 of surface Si bonded to 3 N, and to C of the species; its sort is unchecked against measurements", "r²SCAN": 0.25, "HSE06": 0.27, "PBEsol": 0.26}], "agreement": {"margin": 0.1, "all methods": {"on_each_member's_sign": {"agree": 4, "disagree": 0}, "on_each_pair's_order": {"agree": 3, "disagree": 0, "too_close_to_tell": 3}}, "HSE06 against r²SCAN": {"on_each_member's_sign": {"agree": 4, "disagree": 0}, "on_each_pair's_order": {"agree": 3, "disagree": 0, "too_close_to_tell": 3}, "mean_difference": 0.03, "mean_absolute_difference_as_percent_of_the_mean_size": 4.8, "mean_absolute_difference_in_changes_between_members_as_percent_of_their_mean_size": 11.1}, "PBEsol against r²SCAN": {"on_each_member's_sign": {"agree": 4, "disagree": 0}, "on_each_pair's_order": {"agree": 5, "disagree": 0, "too_close_to_tell": 1}, "mean_difference": -0.035, "mean_absolute_difference_as_percent_of_the_mean_size": 5.5, "mean_absolute_difference_in_changes_between_members_as_percent_of_their_mean_size": 8.3}}}]}